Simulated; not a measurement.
{"formula": "Cu2HgSiSe2S2", "space_group": "Fmm2", "property": "refractive index and optical absorption", "method": {"name": "r²SCAN by independent particles, moved to HSE06's gap, without excitons, local fields, phonons or spin–orbit coupling", "program": "dft", "known_error": "In our tests on 54 crystals with direct gaps over 1.2 eV, it missed the refractive index measured below the gap by 3% on average, while Abbe numbers were about a quarter too high, and absorption near the edge was often only half the measured."}, "notes": ["The onsets share the error of HSE06's gap. In our tests on 80 compounds of Cu or Ag, HSE06 missed the measured gap by 0.35 eV on average, and was usually too narrow.", "The remaining notes are on the crystal's structure and ground state.", "r²SCAN puts Cu's and Ag's filled d levels too high, so such a compound's gap is typically 0.6 to 1.1 eV too narrow, and can close."], "caution": "Some of these results are doubtful; see the notes after them.", "values": {"refractive_index_at_long_wavelengths": 2.86, "electronic_permittivity": 8.15, "refractive_index_at_589_nm": 3.13, "refractive_index_at_589_nm_by_polarisation": {"along a": 3.06, "along b": 3.29, "along c": 3.03}, "birefringence_at_long_wavelengths": 0.187, "birefringence_at_589_nm": 0.258, "abbe_number": null, "onset_of_direct_absorption_at_1_per_μm_eV": 1.37, "onset_above_band_gap_eV": 0.05, "onset_of_direct_absorption_at_10_per_μm_eV": 2.26, "direct_absorption_at_589_nm_per_μm": 8.6, "efficiency_of_an_ideal_solar_cell_0.5_μm_thick_by_direct_absorption_percent": 31.8}, "structure": {"cell": {"a": 7.92, "b": 7.961, "c": 10.575}, "sites": [["Cu", "8b", 0.25, 0.25, 0], ["Hg", "4a", 0, 0, 0.2378], ["Si", "4a", 0, 0, 0.727], ["Se", "8c", 0, 0.2195, 0.8681], ["S", "8d", 0.2167, 0, 0.6042]], "relaxed_in": "r²SCAN", "starting_structure": "a calculated one from the Open Quantum Materials Database"}, "ground_state": {"method": "r²SCAN", "program": "dft", "energy_above_hull_meV_per_atom": 23, "magnetic_order": "none"}, "notes_on_the_results": {"notes": ["Every transition is moved up by 0.78 eV, which makes the least direct gap 1.32 eV, as in HSE06. That is also its band gap.", "The transition across r²SCAN's least direct gap, at Γ, is allowed: its Kane energy 2|p|²/m is 1.1 eV, as a mean over polarisations (0.00 along a, 3.2 along b and 0.00 along c). Another strong transition lies only 0.08 eV higher, and isn't counted.", "The polarisations' onsets lie close together: their spread, from where one reaches 1 per μm to where all do, is 0.08 eV.", "Up to 8 eV, the mean ε₂, smoothed, has peaks of 4.8 at 2.8 eV, 11 at 4.9 eV and 7.8 at 7.3 eV.", "Light of 589 nm lies above the direct gap, so the index there is the real part of a complex one, which we haven't tested and which can change fast with the wavelength. The mean index rises by 0.0555 from 656 to 486 nm, for an Abbe number of 38.4, which doesn't count, since the crystal absorbs at or near those wavelengths.", "Sunlight (AM1.5G) offers 35.5 mA/cm² above the band gap of 1.32 eV, of which a film 500 nm thick on a mirror, with no reflection at its front, absorbs 33.8. With only the radiative loss of a perfect absorber with that gap, a film's efficiency would be 31.8%. That is as uncertain as the absorption near the edge.", "The shift exceeds the gap that it corrects, so the strength of the absorption near the edge is uncertain."]}, "run_times": {"this_property": ["HSE06 single point with band energies (8 atoms, 5×5×5 k-mesh, bands at 2 k-points): 57 s on 16 vCPUs (AMD EPYC).", "r²SCAN single point with independent-particle optics, 2 runs (8 atoms, 200 k-points): 19 s (1 k-point for the optics, 12 empty bands) and 5.0 min (33 empty bands) on 4 vCPUs (AMD EPYC).", "Together these used 37 vCPU-minutes."]}}